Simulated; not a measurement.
{"formula": "AgPb2US5", "space_group": "Cmc2_1", "property": "band gap", "method": {"name": "HSE06, without phonons or spin–orbit coupling", "program": "dft", "known_error": "We have no test on such magnets, and in our tests on four magnetic dioxides of actinides HSE06 missed the measured gap by 0.3 eV on average."}, "notes": ["Whether the gap is direct is judged in the zone of the magnetic cell, which is twice as large as the crystal's primitive cell and folds its bands.", "Spin–orbit coupling, which is left out, splits a partly filled f shell, and may change this gap markedly.", "The remaining notes are on the crystal's structure and ground state.", "A partly filled 5f shell has several states in r²SCAN, and a calculation can end in one that is up to 0.1 eV per atom above the lowest, with another gap and another ranking of the magnetic orders.", "The ground state's moments on uranium are the spins alone, without the orbital moments that spin–orbit coupling brings. The real moments on uranium, and their order, may be quite different, or they may vanish.", "r²SCAN puts the filled 5f levels of uranium too high and the empty ones too low, so the real gap may be much wider than r²SCAN's.", "r²SCAN+rVV10 can choose the wrong magnetic order, or give one to a crystal that really has none."], "caution": "The crystal's structure or ground state is in some doubt; see the notes after the results.", "values": {"band_gap_eV": 1.55, "gap_type": "indirect", "least_direct_gap_eV": 1.64, "band_gap_with_spin_orbit_eV": null}, "structure": {"cell": {"a": 4.033, "b": 17.227, "c": 12.741}, "sites": [["Ag", "4a", 0, 0.0665, 0], ["Pb", "4a", 0, 0.3916, 0.1498], ["Pb", "4a", 0, 0.407, 0.7929], ["U", "4a", 0, 0.2833, 0.4217], ["S", "4a", 0, 0.0004, 0.171], ["S", "4a", 0, 0.1325, 0.4448], ["S", "4a", 0, 0.2108, 0.0552], ["S", "4a", 0, 0.2319, 0.7854], ["S", "4a", 0, 0.4304, 0.3811]], "relaxed_in": "r²SCAN+rVV10", "starting_structure": "a calculated one from the Alexandria database"}, "ground_state": {"method": "r²SCAN+rVV10", "program": "dft", "energy_above_hull_meV_per_atom": 11, "band_gap_eV": 0.82, "band_gap_with_spin_orbit_eV": 0.7, "magnetic_order": "antiferromagnetic"}, "notes_on_the_results": {"notes": ["HSE06 with spin–orbit coupling isn't set up here for magnets. The change that the coupling makes in r²SCAN+rVV10 would leave a gap of 1.43 eV, but what it does to this partly filled shell there needn't hold in HSE06.", "The remaining notes are on the crystal's structure and ground state.", "The ground state's band edges weren't searched for again with spin–orbit coupling, so its gap with that may be too wide."]}, "run_times": {"this_property": ["HSE06 single point with band energies, 2 runs (36 atoms, 8 k-points, bands at 6 k-points, spin-polarised): 25 to 33 min each on 32 vCPUs (Intel Xeon).", "PBEsol+U single point, 2 runs (36 atoms, 4 k-points, spin-polarised): 1.9 to 14 min each on 4 vCPUs (Intel Xeon).", "PBEsol+U search for the lowest filling of the orbitals (36 atoms, 4 k-points, spin-polarised, light settings): 3.3 min on 4 vCPUs (Intel Xeon).", "Together these used 32 vCPU-hours."]}}